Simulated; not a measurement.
{"material": "amorphous Nb₆₆Ta₁₃Zn₈Te₁₃ oxide", "family": "optical oxide films and glasses", "design": {"base": "Nb", "second": "Te", "second_percent": 13, "third": "Zn", "third_percent": 8, "fourth": "Ta", "fourth_percent": 13}, "nominal_atomic_percent": {"Nb": 19.91, "O": 69.83, "Ta": 3.92, "Te": 3.92, "Zn": 2.41}, "method": "One cell of this glass, which learned potentials quenched from the melt and DFT then relaxed. One cell's values scatter about the glass's. Springs kept the hot anions from pairing. So fast a quench leaves more disorder than a real glass has, and the composition may really crystallise or unmix. VASP then calculated the cells in r²SCAN+rVV10 at one k-point, without spin. A cell counts as relaxed if no force is over 0.15 eV/Å. A learned potential proposes how the ions follow a strain or a field, and directions in which it slides are pinned. That can leave one cell's modulus a fifth too high. The moduli are Voigt's averages, an upper bound. Neighbours are counted within 1.32 times the cation's usual distance to its three nearest anions, and their means are over the cations. The mean bond length averages each kind of bond's median. The formation energy is from the elements' crystals and molecules, whose runs had their own cutoff and k-meshes, with no correction. The electrons' responses are plain r²SCAN's. The spectrum is of independent electrons on a finer mesh, with the empty bands raised by HSE06's shift. Tauc's line is fitted where α is 30,000 to 200,000 per cm, and no gap is given where it ends well below the cells' lowest transitions. The index is at 633 nm, from ε∞ in a finite field, with that spectrum's dispersion.", "check_against_measurements": {"summary": "Against measurements on dense films and bulk glasses of oxides and oxynitrides, this method's mean error, and its root-mean-square error in a change, were: density 1% low and 5% (45 cases); Young's modulus 18% low and 21% (29 cases); index 1% high and 3% (34 cases); dielectric constant κ 3% low and 37% (76 cases); Tauc gap 13% low and 23% (31 cases, and 1 with no value). Over amorphous materials of all sorts, they were 1% high and 2% for 50 bond lengths, and 1% high and 13% for 53 coordination numbers. No formation energy or thermal conductivity was compared.", "properties": {"density": {"bar": "met", "least_change_taken_as_resolved": "12%"}, "Young's modulus": {"bar": "missed, with an error in a change of 21% (23% among films), against a bar of 11% and 64% for predicting no change", "least_change_taken_as_resolved": "26%"}, "refractive index": {"bar": "missed, with an error in a change of 4.1% among films, against a bar of 3.5% and 19% for predicting no change", "least_change_taken_as_resolved": "7%"}, "dielectric constant κ": {"bar": "missed, with an error in a change of 37% (45% among films), against a bar of 15% and 90% for predicting no change", "least_change_taken_as_resolved": "57%"}, "Tauc gap": {"bar": "missed, with an error in a change of 23%, against a bar of 9% and 39% for predicting no change", "least_change_taken_as_resolved": "26%"}, "mean bond length": {"bar": "missed, with an error in a change of 2.7% among films, against a bar of 2% and 22% for predicting no change", "least_change_taken_as_resolved": "4%"}, "mean coordination number": {"bar": "missed, with an error in a change of 13% (15% among films), against a bar of 10% and 69% for predicting no change", "least_change_taken_as_resolved": "17%"}}}, "atoms_in_the_cell": {"Nb": 20, "O": 70, "Ta": 4, "Te": 4, "Zn": 2}, "density_g_per_cm3": 4.895, "youngs_modulus_gpa": 68.994, "mean_coordination": 5.5, "mean_bond_length_angstrom": 1.974, "formation_energy_ev_per_atom": -2.61, "static_dielectric_constant": 24.772, "refractive_index": 2.143, "tauc_gap_ev": 3.989, "bulk_modulus_gpa": 49.27, "shear_modulus_gpa": 27.235, "electronic_dielectric_constant": 4.357, "hse06_gap_between_levels_at_gamma_ev": 4.146, "failures": [], "structure_from_the_learned_potential": {"cubic_cell_side_angstrom": 11.408, "positions_angstrom": {"Nb": [[11.048, 3.466, 2.653], [4.321, 2.484, 10.263], [1.303, 8.594, 3.696], [7.005, 11.354, 8.851], [1.289, 1.766, 11.046], [11.332, 10.251, 0.094], [9.098, 1.11, 1.6], [4.47, 5.446, 0.81], [7.946, 7.315, 4.027], [7.301, 4.118, 2.25], [2.818, 7.062, 6.813], [9.903, 0.841, 9.411], [11.384, 3.587, 8.625], [10.204, 1.875, 5.802], [6.65, 1.349, 4.431], [8.537, 10.315, 5.574], [6.207, 8.481, 10.944], [1.966, 5.534, 10.214], [4.106, 1.319, 1.774], [1.953, 3.638, 5.518]], "O": [[9.062, 7.364, 2.428], [7.908, 4.299, 0.421], [9.614, 9.351, 6.767], [6.562, 10.752, 4.709], [6.104, 9.891, 9.675], [8.024, 1.679, 8.903], [0.825, 10.18, 2.591], [3.799, 4.369, 10.624], [3.804, 5.645, 2.478], [4.033, 10.915, 1.701], [5.713, 7.934, 4.038], [1.655, 10.41, 4.974], [4.599, 7.639, 6.712], [7.332, 7.481, 9.714], [7.259, 8.506, 5.921], [0.577, 6.126, 0.003], [5.573, 3.858, 1.564], [2.456, 5.422, 5.836], [4.109, 3.125, 8.214], [7.131, 9.172, 0.87], [11.03, 10.442, 9.738], [3.05, 6.509, 11.408], [1.34, 3.416, 7.261], [0.055, 5.39, 8.939], [9.924, 2.939, 9.798], [7.719, 0.71, 2.707], [7.159, 3.082, 3.887], [0.717, 1.664, 5.334], [5.74, 6.708, 0.436], [11.396, 8.475, 5.083], [10.482, 5.162, 2.219], [0.49, 7.408, 2.571], [1.428, 3.684, 10.142], [1.741, 11.329, 0.34], [8.459, 0.979, 5.38], [2.686, 7.755, 4.768], [9.756, 10.724, 1.37], [8.633, 9.292, 3.977], [1.654, 8.396, 7.175], [9.111, 2.999, 2.182], [10.388, 8.574, 0.474], [10.165, 0.634, 7.612], [2.903, 1.349, 9.859], [5.219, 1.406, 0.222], [7.112, 5.76, 3.023], [9.349, 6.31, 11.133], [0.509, 2.974, 1.085], [7.285, 10.75, 7.179], [3.497, 2.7, 5.515], [10.883, 1.268, 2.81], [8.588, 10.859, 9.801], [6.135, 3.266, 9.968], [10.868, 0.918, 11.386], [1.39, 8.944, 11.349], [8.256, 4.905, 9.069], [10.109, 3.144, 4.518], [4.293, 8.912, 11.186], [3.001, 2.462, 0.656], [2.975, 8.567, 2.357], [10.181, 3.2, 7.137], [10.516, 11.078, 5.122], [0.48, 1.631, 9.268], [5.847, 1.732, 6.141], [5.098, 1.527, 3.352], [8.268, 1.688, 0.032], [5.335, 0.993, 8.809], [2.63, 6.241, 8.578], [1.154, 3.831, 3.785], [2.382, 1.19, 2.987], [8.822, 6.416, 5.172]], "Ta": [[2.926, 9.578, 0.793], [0.936, 0.394, 3.741], [7.941, 3.307, 10.217], [10.633, 6.788, 1.146]], "Te": [[8.978, 6.612, 9.335], [0.158, 9.864, 6.414], [5.514, 9.119, 5.549], [4.23, 1.596, 7.175]], "Zn": [[4.024, 7.217, 3.432], [8.755, 9.236, 1.913]]}}, "structure_relaxed_by_dft": {"cubic_cell_side_angstrom": 11.378, "positions_angstrom": {"Nb": [[11.013, 3.484, 2.654], [4.287, 2.503, 10.216], [1.342, 8.59, 3.698], [6.957, 11.301, 8.837], [1.258, 1.766, 11.0], [11.259, 10.221, 0.029], [9.085, 1.106, 1.568], [4.431, 5.423, 0.878], [7.961, 7.269, 4.029], [7.269, 4.079, 2.254], [2.838, 7.054, 6.822], [9.842, 0.87, 9.359], [11.355, 3.61, 8.583], [10.202, 1.857, 5.775], [6.644, 1.299, 4.434], [8.581, 10.27, 5.585], [6.141, 8.456, 10.966], [1.974, 5.535, 10.212], [4.127, 1.37, 1.751], [1.958, 3.633, 5.505]], "O": [[9.011, 7.364, 2.374], [7.827, 4.302, 0.415], [9.668, 9.323, 6.792], [6.595, 10.674, 4.698], [6.073, 9.84, 9.654], [7.971, 1.681, 8.865], [0.956, 10.174, 2.512], [3.783, 4.4, 10.604], [3.777, 5.552, 2.562], [3.961, 10.938, 1.658], [5.722, 7.922, 4.033], [1.679, 10.382, 4.923], [4.621, 7.599, 6.73], [7.26, 7.417, 9.76], [7.292, 8.436, 5.905], [0.572, 6.112, 0.017], [5.525, 3.766, 1.596], [2.466, 5.408, 5.88], [4.127, 3.118, 8.164], [7.054, 9.201, 0.902], [10.992, 10.438, 9.641], [3.024, 6.493, 0.098], [1.364, 3.378, 7.251], [0.065, 5.412, 8.888], [9.881, 2.961, 9.755], [7.722, 0.688, 2.692], [7.157, 3.027, 3.881], [0.746, 1.666, 5.304], [5.694, 6.71, 0.552], [0.03, 8.474, 5.094], [10.434, 5.169, 2.202], [0.445, 7.465, 2.553], [1.414, 3.687, 10.104], [1.694, 11.325, 0.262], [8.458, 0.951, 5.365], [2.702, 7.726, 4.785], [9.76, 10.676, 1.375], [8.684, 9.248, 3.988], [1.648, 8.392, 7.167], [9.087, 2.991, 2.15], [10.311, 8.549, 0.359], [10.102, 0.643, 7.558], [2.869, 1.382, 9.769], [5.196, 1.38, 0.178], [7.102, 5.715, 3.052], [9.316, 6.242, 11.093], [0.501, 2.945, 1.081], [7.298, 10.677, 7.172], [3.496, 2.682, 5.493], [10.857, 1.259, 2.793], [8.544, 10.859, 9.825], [6.09, 3.271, 9.927], [10.778, 0.928, 11.324], [1.364, 8.923, 11.303], [8.215, 4.914, 9.016], [10.078, 3.127, 4.482], [4.232, 8.888, 11.167], [2.995, 2.474, 0.621], [3.004, 8.504, 2.379], [10.159, 3.197, 7.095], [10.528, 11.051, 5.103], [0.452, 1.633, 9.215], [5.818, 1.669, 6.137], [5.098, 1.455, 3.369], [8.205, 1.713, 0.03], [5.29, 0.959, 8.767], [2.65, 6.283, 8.607], [1.138, 3.873, 3.783], [2.386, 1.248, 2.956], [8.917, 6.367, 5.103]], "Ta": [[2.874, 9.551, 0.831], [0.959, 0.404, 3.696], [7.902, 3.32, 10.173], [10.584, 6.803, 1.134]], "Te": [[8.914, 6.618, 9.328], [0.228, 9.839, 6.433], [5.551, 9.071, 5.554], [4.19, 1.569, 7.154]], "Zn": [[4.046, 7.157, 3.455], [8.684, 9.247, 1.931]]}}, "run_times": ["melt and quench on the learned potential PET-MAD-S 1.6 (with VASP's single points, to correct its pressure), 6 runs (100 to 102 atoms): 6,526 to 7,061 s each on 4 vCPUs (AMD EPYC).", "r²SCAN+rVV10 relaxation in VASP, 6 runs (100 to 102 atoms): 857 to 3,128 s each on 16 vCPUs (AMD EPYC, Intel Xeon).", "r²SCAN response to a field in VASP, 4 runs (100 to 102 atoms): 2,947 to 4,434 s each on 16 vCPUs (AMD EPYC, Intel Xeon).", "r²SCAN response to a field in VASP (again, by damped steps, as the Born charges had missed their sum rule) (100 atoms): 4,936 s on 16 vCPUs (AMD EPYC).", "r²SCAN+rVV10 force constants in VASP, 4 runs (100 to 102 atoms): 1,043 to 2,090 s each on 16 vCPUs (AMD EPYC).", "r²SCAN+rVV10 elastic constants in VASP, 6 runs (100 to 102 atoms): 1,765 to 3,091 s each on 16 vCPUs (AMD EPYC).", "HSE06 levels in VASP, 4 runs (100 to 102 atoms): 281 to 408 s each on 16 vCPUs (AMD EPYC).", "r²SCAN optical spectrum in VASP, 4 runs (100 to 102 atoms): 647 to 1,638 s each on 16 vCPUs (AMD EPYC, Intel Xeon)."]}